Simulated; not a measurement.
{"formula": "TlPdBr3", "space_group": "C2/c", "property": "spin–orbit splittings at the band edges", "method": {"name": "r²SCAN with spin–orbit coupling", "program": "dft", "known_error": "In our tests on 11 semiconductors with no atom heavier than tellurium, r²SCAN's split-off energies were typically 5% under the measured ones (in Carrier and Wei, arXiv:cond-mat/0403409), while its gaps are usually too narrow, and its spin splittings have had only one test against measurement (Sakano et al., arXiv:1205.3005)."}, "notes": ["The bands, and so the gap, were made self-consistent with spin–orbit coupling, with no atom moved.", "The crystal has an inversion, which with time reversal keeps every level twofold, so no band's spins are split.", "Coordinates of k are in the reciprocal axes of the conventional cell."], "caution": "The crystal's structure or ground state is in some doubt; see the notes after the results.", "values": {"r²SCAN_gap_without_the_coupling_eV": 0.76, "r²SCAN_gap_with_the_coupling_eV": 0.73, "valence_top_at": "zone-boundary point k = (0.5, 0.5, 0)", "conduction_bottom_at": "near k = (0.18, 1, 0.38)", "valence_spin_splitting_meV": 0, "valence_spin_splitting_coefficient_α_eV_Å": 0, "conduction_spin_splitting_meV": 0, "conduction_spin_splitting_coefficient_α_eV_Å": 0}, "structure": {"cell": {"a": 7.201, "b": 11.504, "c": 7.234, "beta": 90.13}, "sites": [["Tl", "4e", 0, 0.3429, 0.25], ["Pd", "4a", 0, 0, 0], ["Br", "4e", 0, 0.8561, 0.25], ["Br", "8f", 0.2202, 0.4123, 0.6331]], "relaxed_in": "r²SCAN+rVV10", "starting_structure": "a calculated one from the Alexandria database"}, "ground_state": {"method": "r²SCAN+rVV10", "program": "dft", "energy_above_hull_meV_per_atom": 27, "magnetic_order": "none"}, "notes_on_the_results": {"notes": ["Without the coupling, neither edge is a threefold level that lies clear of the other bands, so no split-off energy is given.", "The remaining notes are on the crystal's structure and ground state.", "The crystal's relaxation began in space group P-1 with 10 atoms in the primitive cell, and ended within 0.03 Å of the higher symmetry of space group C2/c.", "In our tests on compounds of Rh, Ir, Pd, Pt or Au with oxygen or a halogen, so narrow a gap in r²SCAN+rVV10 was typically 45 to 65% narrower than HSE06's, which may itself be too wide."]}, "run_times": {"this_property": ["r²SCAN single point (10 atoms, 48 k-points): 13 s on 4 vCPUs (Intel Xeon).", "r²SCAN single point (10 atoms, 144 k-points): 10 s on 16 vCPUs (Intel Xeon).", "r²SCAN single point with band energies, 3 runs (10 atoms, 90 k-points): from 6 s (bands at 58 k-points) to 16 s (bands at 198 k-points) on 16 vCPUs (Intel Xeon), summing to 30 s.", "r²SCAN+SOC single point with band energies (10 atoms, 48 k-points, with a search for the band edges over many further k-points): 20 s on 16 vCPUs (Intel Xeon).", "Together these used 17 vCPU-minutes."]}}